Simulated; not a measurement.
{"formula": "C15H12FN3O", "space_group": "P2_1", "property": "refractive index and optical absorption", "method": {"name": "r²SCAN+rVV10 by independent particles, moved to HSE06's gap, without excitons, local fields, phonons or spin–orbit coupling", "program": "dft", "known_error": "In our tests on three crystals of molecules or rare-gas atoms the refractive index was 6 to 9% too high, partly because their relaxed cells are denser than the measured ones."}, "notes": ["Local fields, which are strong in a molecule or a molecular ion, would lower the index most along its bonds, and can halve the birefringence, though they hardly changed a carbonate's.", "The onsets rest on HSE06's gap, which is too narrow in such crystals, and leave out excitons, which lower a real edge and so take back much of that error, or reverse it. In our two tests, that gap lay 0.3 and 0.4 eV above the measured edge of absorption.", "Coordinates of k are in the reciprocal axes of the conventional cell.", "The remaining notes are on the crystal's structure and ground state.", "In a crystal of molecules, the gap in r²SCAN+rVV10 was typically 35 to 45% narrower than by G₀W₀ in our tests."], "structure": {"cell": {"a": 5.665, "b": 5.582, "c": 18.936, "beta": 90.02}, "sites": [["C", "2a", 0.0228, 0.0186, 0.3538], ["C", "2a", 0.0485, 0.7769, 0.9112], ["C", "2a", 0.0695, 0.9065, 0.5967], ["C", "2a", 0.0759, 0.9461, 0.8589], ["C", "2a", 0.0997, 0.6219, 0.1464], ["C", "2a", 0.1205, 0.7229, 0.6447], ["C", "2a", 0.1224, 0.3901, 0.4482], ["C", "2a", 0.1466, 0.283, 0.0418], ["C", "2a", 0.2174, 1, 0.3981], ["C", "2a", 0.2633, 0.1876, 0.4439], ["C", "2a", 0.2959, 0.6275, 0.0998], ["C", "2a", 0.322, 0.7557, 0.6939], ["C", "2a", 0.3203, 0.4555, 0.0461], ["C", "2a", 0.3855, 0.5507, 0.7423], ["C", "2a", 0.4088, 0.1166, 0.2101], ["H", "2a", 0.0119, 0.3754, 0.6834], ["H", "2a", 0.1783, 0.6354, 0.9172], ["H", "2a", 0.1836, 0.0622, 0.5955], ["H", "2a", 0.1569, 0.1478, 0.0008], ["H", "2a", 0.1647, 0.5294, 0.4859], ["H", "2a", 0.2255, 0.9486, 0.8234], ["H", "2a", 0.2304, 0.4994, 0.7734], ["H", "2a", 0.2619, 0.188, 0.2404], ["H", "2a", 0.3312, 0.844, 0.3974], ["H", "2a", 0.4284, 0.3921, 0.7106], ["H", "2a", 0.4666, 0.4585, 0.0093], ["H", "2a", 0.459, 0.2487, 0.1706], ["O", "2a", 0.4313, 0.9448, 0.696], ["N", "2a", 0.1216, 0.8048, 0.1925], ["N", "2a", 0.3203, 0.9086, 0.1726], ["N", "2a", 0.4347, 0.8151, 0.1184], ["F", "2a", 0.4517, 0.1723, 0.4869]], "relaxed_in": "r²SCAN+rVV10", "starting_structure": "a measured one from the Crystallography Open Database"}, "values": {"refractive_index_at_long_wavelengths": 1.81, "electronic_permittivity": 3.28, "refractive_index_at_589_nm": 1.87, "refractive_index_at_589_nm_by_polarisation": {"at 29° from c": 1.79, "along b": 1.9, "at 29° from a": 1.92}, "birefringence_at_long_wavelengths": 0.113, "birefringence_at_589_nm": 0.132, "abbe_number": 18, "onset_of_direct_absorption_at_1_per_μm_eV": 4.14, "onset_above_band_gap_eV": 0.46, "onset_of_direct_absorption_at_10_per_μm_eV": 4.22, "direct_absorption_at_589_nm_per_μm": 0, "efficiency_of_an_ideal_solar_cell_0.5_μm_thick_by_direct_absorption_percent": 0.3}, "ground_state": {"method": "r²SCAN+rVV10", "program": "dft", "energy_above_hull_meV_per_atom": 280, "magnetic_order": "none"}, "notes_on_the_results": {"notes": ["Every transition is moved up by 0.77 eV, which makes the least direct gap 3.68 eV, as in HSE06. That is also its band gap.", "The transition across r²SCAN+rVV10's least direct gap, at the zone-boundary point k = (0.5, 0.5, 0), is weak: its Kane energy 2|p|²/m is 0.03 eV, as a mean over polarisations. Several states lie at each end, and the Kane energy is summed over those at one end. The first transition at that point whose mean Kane energy is 1 eV or more lies 0.75 eV higher.", "Direct absorption that is under 1 per μm, but can still matter in a thick piece, begins at the least direct gap of 3.68 eV.", "Some polarisation reaches 1 per μm at 3.69 eV, and at 4.25 eV all of them do, a spread of 0.56 eV. The first polarisation lies at 37° from c and the last along b, 90° apart. In between, the strongest absorption falls back to 1.3 per μm, at 3.98 eV.", "Up to 11 eV, the mean ε₂, smoothed by 0.1 eV, has peaks of 6.2 at 4.9 eV, 3.3 at 6.1 eV and 1.6 at 8.3 eV.", "The remaining notes are on the crystal's structure and ground state.", "Its volume ends 6% smaller than in the measured structure from which it began. The calculation leaves out thermal and zero-point expansion."]}, "run_times": {"this_property": ["HSE06 single point with band energies (64 atoms, 18 k-points, bands at 6 k-points): 28 s on 32 vCPUs (AMD EPYC).", "r²SCAN+rVV10 single point with independent-particle optics (64 atoms, 32 k-points, 16-point k-mesh for the optics, 249 bands, k·p interpolation between the k-points): 41 s on 16 vCPUs (AMD EPYC).", "r²SCAN+rVV10 single point with independent-particle optics (64 atoms, 32 k-points, 1 k-point for the optics, 88 empty bands): 42 s on 16 vCPUs (AMD EPYC).", "Together these used 37 vCPU-minutes."]}}